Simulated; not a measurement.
{"property": "core-level binding energies and their shifts (XPS)", "surface": "bare MgO(100)", "species": "GaEt3 (triethylgallium), adsorbed whole. Its Ga is bonded to 1 O of the surface.", "structure_from": "r²SCAN+rVV10 in our DFT code relaxed it, after a search with a learned potential. It's the lowest structure found in which the adsorbate stays whole, and its reactions, which may lead lower, weren't searched for. In that functional it lies at -1.47 eV from the clean slab and the free adsorbate.", "series": ["Core levels after adsorption of GaEt3 on bare oxides, changing the oxide"], "slab": "The slab was cut from the bulk crystal, with 3 planes, of which the lowest is held. Its back is bare and relaxed. Here its cell has 48 Mg, 48 O, Ga, 6 C and 15 H in all, on 1.41 nm², which makes 0.71 of the added species per nm².", "definition": "A binding energy is the energy that takes one electron out of that atom's core shell, with the other electrons relaxed and the nuclei held, as in the main line of an X-ray photoelectron spectrum (XPS). It counts from the clean face's vacuum level, with the substrate's own lines held where they are on the clean face, as spectra are aligned in practice. A measured spectrum counts from the sample's Fermi level, and so lies several eV lower, so it's the distances between the lines here, the substrate's included, that compare with one. A shift is this line less the other, so that a positive one is a higher binding energy. Its initial-state part is the change in the depth of the shell's Kohn–Sham level without a hole, and its final-state part is the rest, which is negative where the hole is better screened. Satellites, multiplets and vibrations are left out.", "method": "Plane-wave PAW DFT in VASP 6.6.1, in r²SCAN, HSE06 and PBEsol, all on that one structure, with a cutoff of 450 eV, real-space projectors, Gaussian smearing of 0.05 eV, the Γ point, and the Coulomb kernel cut off across the vacuum. The PAW files are Mg_GW, O, Ga_d, C and H. Each energy is the difference of two self-consistent total energies, with and without the hole (ΔSCF). The hole is spherical and has no spin, and the rest of the core is frozen. The runs have no spin. The electron leaves the slab. Our own classical correction turns the thin slab, with a hole in every cell, into a thick solid with one hole. It treats the hole as a charge in a layered dielectric (after Komsa and Pasquarello, Phys. Rev. Lett. 110, 095505, 2013), whose permittivity is the slab's own answer to a field in r²SCAN. With a hole the bands' fillings are held, with few or no empty bands, so VASP's warnings of too few bands and of their order are expected. The energy is minimised until a step gains under 3 meV, or for at most 16 steps (twice, if those still gain over 30), in PBEsol from the ground state's orbitals, and then in each other functional from the last one's. That aims at the state which grows out of the ground state, though where the hole pulls an empty level down, electrons can drift into it. Charges are Bader's, from critic2, and count the hole's own. They're only a rough guide to a shift, since a hole makes its atom's basin swell, and the border between two atoms of one element moves easily. So a species' gain of Bader electrons overstates what the hole draws from the slab, most of all where its atom is bonded to the surface. A bond here is a distance within about 0.4 Å of the sum of two covalent radii.", "scale": "The calculation gives only differences, so each functional is made to match one measured line of each element, which no shift depends on: Ga 2p3/2 at 1116.4 eV from the Fermi level in gallium (as given by the X-Ray Data Booklet), with HSE06 made to match r²SCAN on GaMe3 gas instead; C 1s at 290.84 eV in CH4 gas (as given by Wang and Chong, 2025); O 1s at 539.9 eV in H2O gas (as given by Ozaki et al., 2016); Mg 2p3/2 at 49.5 eV from the Fermi level in magnesium (as given by the X-Ray Data Booklet), with HSE06 made to match r²SCAN on MgCp2 gas instead. ", "known_errors": "Our lab check was on OH, water and small molecules on oxides, half of them on TiO₂. r²SCAN missed 14 measured shifts between two lines of one element in one sample by 0.30 eV on average, or 11% of their mean size (HSE06 by 0.31 eV and PBEsol by 0.29 eV), and by 1.1 at most, and had the right sign in 14 of the 14 of 0.2 eV or more. It missed 4 distances between lines of unlike elements by 0.34 eV on average, or 0.16% (HSE06 by 0.26 eV and PBEsol by 0.53 eV), and by 0.5 at most. That met our own marks. It had no case like this one, with such a species on this sort of substrate, so these values' errors may be larger. The scale of Ga and Mg is set in a metallic crystal, and carries over to other materials less well. On such scales r²SCAN's binding energies of gases were off from measurements by -0.1 to +0.1 eV for Sn, -1.2 to -0.3 eV for Ti, -1.1 to -0.3 eV for Cr, +0.3 to +0.4 eV for Fe and +0.2 to +0.9 eV for Co (at most 0.3%), and no other element was tested. A distance between such a line and another element's has that error too, and shifts between like compounds should be surer. On the molecules by which we chose the PAW files, r²SCAN's shifts differed on average from those of all-electron PySCF, whose whole core relaxes, by 0.04 eV for Ga (2%; 4 molecules; 0.29 eV in the final-state part alone), 0.05 eV for C (1%; 10 molecules; 0.03 eV in the final-state part alone), 0.03 eV for O (2%; 8 molecules; 0.05 eV in the final-state part alone) and 0.29 eV for Mg (12%; 4 molecules; 0.07 eV in the final-state part alone). In tests on a few insulators and semiconductors, a line moved by 0.03 eV on average and 0.16 at most with the holes twice as far apart, at the same coverage (21 holes, in PBEsol); by 0.03 eV on average and 0.10 at most with a thicker slab (9 holes, in PBEsol); by 0.01 eV on average and 0.08 at most with a finer k-mesh (15 holes, in PBEsol); by 0.03 eV on average and 0.13 at most with a cutoff of 600 eV and exact projectors (9 holes, in r²SCAN). Between our thin slabs of one compound, the distance of the substrate's own lines from each other varies by up to about 0.4 eV (0.7 in SrTiO₃). No shift of a surface species from a free molecule was checked against measurements, and such a one also has the error of the face's vacuum level. The lines are for this coverage, and include the field of the species in the other cells. In three PBEsol tests outside metals, a quarter of the coverage moved a line by 0.14 to 0.37 eV, or 14 to 27% of the species' change to the vacuum level. A line also depends on its structure: bonds 0.02 Å shorter moved one molecule's Hf 4f by 0.22 eV.", "substrate": {"about": "Its own lines are of a hole on one atom near the clean slab's middle, which is only 2 Å under its outermost atoms, moved by their initial-state shifts to the mean of that element's atoms there.", "binding_energy_eV": {"Mg 2p3/2": {"r²SCAN": 53.14, "HSE06": 53.14, "PBEsol": 53.01}, "O 1s": {"r²SCAN": 533.87, "HSE06": 533.69, "PBEsol": 534.04}}, "electronic_permittivity_in_the_slab's_middle_in_r²SCAN": 3.1, "change_of_the_vacuum_level_from_the_clean_face's_in_r²SCAN_eV": 0.4}, "lines": [{"line": "Ga 2p3/2", "atom": "Ga1", "which_is": "Ga in GaEt3, bonded to 3 C, and to O of the surface", "atoms_like_it_with_itself": 1, "bond_lengths_ang": {"C": [2.0, 2.01, 2.03], "surface O": [2.06]}, "height_over_the_clean_face's_outermost_heavy_atom_ang": 2.2, "binding_energy_eV": {"r²SCAN": 1120.68, "HSE06": 1120.65, "PBEsol": 1120.57}, "shifts": [{"from": "free GaEt3's Ga bonded to 3 C", "eV": {"r²SCAN": -2.08, "HSE06": -2.12, "PBEsol": -2.09}, "initial-state_part_in_r²SCAN_eV": -1.05, "final-state_part_in_r²SCAN_eV": -1.03}], "in_r²SCAN": {"bader_charge_without_and_with_the_hole_e": [1.27, 1.51], "species'_gain_of_bader_electrons_with_the_hole": 0.18, "correction_for_the_hole's_images_already_included_eV": 2.23}}, {"line": "C 1s", "atom": "C2", "which_is": "C in GaEt3, bonded to 2 H, C and Ga", "atoms_like_it_with_itself": 3, "bond_lengths_ang": {"H": [1.1, 1.1], "C": [1.53], "Ga": [2.03]}, "height_over_the_clean_face's_outermost_heavy_atom_ang": 2.7, "binding_energy_eV": {"r²SCAN": 287.99, "HSE06": 287.99, "PBEsol": 288.11}, "shifts": [{"from": "free GaEt3's C bonded to 2 H, C and Ga", "eV": {"r²SCAN": -1.49, "HSE06": -1.53, "PBEsol": -1.5}, "initial-state_part_in_r²SCAN_eV": -0.49, "final-state_part_in_r²SCAN_eV": -1.0}], "in_r²SCAN": {"bader_charge_without_and_with_the_hole_e": [-0.31, -1.18], "species'_gain_of_bader_electrons_with_the_hole": 0.14, "correction_for_the_hole's_images_already_included_eV": 2.26}}, {"line": "C 1s", "atom": "C3", "which_is": "C in GaEt3, bonded to 3 H and C", "atoms_like_it_with_itself": 3, "bond_lengths_ang": {"H": [1.09, 1.09, 1.09], "C": [1.54]}, "height_over_the_clean_face's_outermost_heavy_atom_ang": 4.3, "binding_energy_eV": {"r²SCAN": 289.12, "HSE06": 289.09, "PBEsol": 289.13}, "shifts": [{"from": "free GaEt3's C bonded to 3 H and C", "eV": {"r²SCAN": -1.2, "HSE06": -1.24, "PBEsol": -1.21}, "initial-state_part_in_r²SCAN_eV": -0.36, "final-state_part_in_r²SCAN_eV": -0.84}], "in_r²SCAN": {"bader_charge_without_and_with_the_hole_e": [0.03, -1.07], "species'_gain_of_bader_electrons_with_the_hole": 0.11, "range_of_the_like_atoms'_initial-state_shifts_from_this_one_eV": [-0.1, 0.06], "correction_for_the_hole's_images_already_included_eV": 2.44}}, {"line": "O 1s", "atom": "O4", "which_is": "surface O bonded to 5 Mg, and to Ga of the species", "atoms_like_it_with_itself": 1, "bond_lengths_ang": {"Mg": [2.15, 2.16, 2.16, 2.17, 2.33], "species Ga": [2.06]}, "height_over_the_clean_face's_outermost_heavy_atom_ang": 0.2, "binding_energy_eV": {"r²SCAN": 534.35, "HSE06": 534.22, "PBEsol": 534.48}, "shifts": [{"from": "the substrate's own line", "eV": {"r²SCAN": 0.48, "HSE06": 0.52, "PBEsol": 0.44}, "initial-state_part_in_r²SCAN_eV": 0.91, "final-state_part_in_r²SCAN_eV": -0.43}], "in_r²SCAN": {"bader_charge_without_and_with_the_hole_e": [-1.6, -0.94], "correction_for_the_hole's_images_already_included_eV": 2.06}}], "agreement_of_the_functionals": {"shifts_whose_sign_they_agree_on": 4, "shifts_whose_sign_they_disagree_on": 0, "their_mean_span": "0.05 eV, or 4% of the shifts' mean size"}, "clean_face's_top_atoms'_binding_energies_in_r²SCAN_eV": ["O bonded to 5 Mg, 0.0 Å deep: 533.71"], "structure": {"about": "In Å, with z along the outward normal. The atoms with lines are numbered, and the rest of the species and the slab's nearest atoms follow.", "cell_ang": [[11.866, 0.0, 0.0], [0.0, 11.866, 0.0], [0.0, 0.0, 20.0]], "atoms": ["Ga1 0.00 0.00 0.00", "C2 -1.30 1.48 0.47", "C3 -1.02 -1.75 2.05", "O4 0.22 -0.13 -2.04", "C 2.68 -0.88 0.99", "C 1.83 0.37 0.73", "H 3.65 -0.64 1.43", "H 2.17 -1.56 1.68", "H 2.88 -1.45 0.08", "H 2.41 1.09 0.14", "H 1.65 0.89 1.68", "C -0.71 -1.80 0.55", "H -1.84 -1.06 2.27", "H -1.31 -2.73 2.45", "H -0.16 -1.41 2.63", "H 0.04 -2.58 0.35", "H -1.62 -2.14 0.03", "C -0.66 2.79 0.97", "H 0.01 2.61 1.81", "H -0.07 3.26 0.18", "H -1.41 3.51 1.31", "H -2.12 1.73 -0.22", "H -1.83 1.00 1.30", "Mg 1.74 1.38 -2.24", "Mg -1.30 -1.66 -2.22", "Mg 1.73 -1.65 -2.26", "Mg -1.31 1.40 -2.22", "Mg 0.21 -0.13 -4.37", "O -2.77 2.85 -2.26", "O 0.22 2.84 -2.25", "O 0.22 -3.10 -2.26", "O 3.18 -0.14 -2.26", "O -2.76 -3.11 -2.24", "O -2.76 -0.14 -2.24", "O 3.19 -3.10 -2.24", "Mg -1.27 4.33 -2.27", "Mg 4.67 -1.61 -2.27", "Mg -4.24 1.35 -2.28", "O 3.19 2.84 -2.23", "O -1.26 -1.60 -4.33", "O -1.26 1.34 -4.33", "O 1.69 1.34 -4.33", "O 1.68 -1.60 -4.34", "Mg 1.70 4.32 -2.27", "Mg 4.67 1.35 -2.27", "Mg -1.27 7.28 -2.27", "O 0.22 5.80 -2.24"]}, "run_times": ["the ground state of a slab in VASP, in PBEsol and then r²SCAN and then HSE06, with its answer to a field (118 atoms): 571 s on 16 vCPUs (AMD EPYC).", "a core hole of a slab in VASP, in PBEsol and then r²SCAN and then HSE06, 4 runs (118 atoms): 326 to 587 s each on 16 vCPUs (AMD EPYC)."]}